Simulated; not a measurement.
{"formula": "Y2RuAl", "space_group": "P4/mmm", "property": "Mössbauer parameters", "of": {"nucleus": "99Ru"}, "method": {"name": "r²SCAN", "program": "dft", "known_error": "In our tests its isomer shifts missed 11 measured ones by 0.06 mm/s on average, of a range of 1.9."}, "notes": ["The parameters are for atoms at rest. Velocities are for the γ ray of 89.4 keV. The coupling is eQVzz, for the excited level's tabulated quadrupole moment Q of +231 mb (Stone, IAEA, INDC(NDS)-0833, 2021).", "The isomer shift is against Ru metal, from the density at the nucleus by a straight line that is fitted to the measured shifts of 11 sites. Four of those are complex ions, which we calculated in salts of our own choice. We haven't compared this nucleus's calculated couplings with measured ones."], "values": {"sites": {"Ru": {"isomer_shift_mm_per_s": -0.13, "quadrupole_coupling_mm_per_s": 0.23, "Vzz_1e21_V_per_m2": 2.91, "asymmetry": 0, "Vzz_axis": "along c"}}}, "structure": {"cell": {"a": 3.501, "c": 7.073}, "sites": [["Y", "2g", 0, 0, 0.2288], ["Ru", "1c", 0.5, 0.5, 0], ["Al", "1d", 0.5, 0.5, 0.5]], "relaxed_in": "r²SCAN", "starting_structure": "a calculated one from the Open Quantum Materials Database"}, "ground_state": {"method": "r²SCAN", "program": "dft", "energy_above_hull_meV_per_atom": 88, "magnetic_order": "none"}, "notes_on_the_results": {"notes": ["By Löwdin's projections, Ru's d orbitals hold 7.49 electrons, and dxy + dx²−y² − (dxz + dyz)/2 − dz² is +0.02, with z along the axis of Vzz. These counts move charge from anions to cations, so they compare only between sites with like neighbours, and to about 0.03 electron. A positive imbalance makes Vzz more positive, but uneven p orbitals, which aren't counted, often outweigh it.", "The remaining notes are on the crystal's structure and ground state.", "Another structure of this formula, one built by analogy with a form of Ce₂RuAl, in space group P6_3cm, lies 26 meV per atom below the crystal."]}, "run_times": {"this_property": ["r²SCAN single point with electric field gradients (4 atoms, 11,264 k-points): 18 s on 16 vCPUs (Intel Xeon).", "r²SCAN single point with electric field gradients (4 atoms, 4,536 k-points): 35 s on 4 vCPUs (Intel Xeon).", "r²SCAN single point (4 atoms, 2,400 k-points): 28 s on 4 vCPUs (Intel Xeon).", "Together these used 9.0 vCPU-minutes."]}}